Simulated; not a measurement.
{"material": "Rh(111) on ZnF₂(110) (rutile structure)", "family": "metal films on oxides and halides", "design": {"metal": "Rh(111)", "substrate": "ZnF2(110)"}, "interface": "Rh(111) on ZnF₂(110) (rutile structure)", "metal_structure": "fcc", "model": "A clean film on a clean face, at 0 K. It is strained to a common cell with at least six of its atoms to a layer, and never to a smaller one or a multiple of that, even where the two lattices match, so it usually meets the face at many different sites. The work of adhesion is the work to part them, or twice the metal's surface energy if that is less. The contact angle follows from it by the Young–Dupré equation.", "method": "r²SCAN+rVV10 with PAW at 450 eV, in the DFT code. The learned potential PET-MAD searched for the face's reconstruction and the film's placing, and DFT relaxed the lowest that it found, with the ceramic's lower half held and the film's outer layers rigid. There is no dipole correction. Each material's crystal and surface energy, and an insulator's band edges, were calculated once beforehand, and aren't among this design's timed runs.", "check_against_measurements": {"summary": "The work of adhesion was compared with published wetting, mostly read at second hand (Harding 1970, Ogino 1973, Li 1992, Gladkikh 2015, and others). Nearly all is of liquid drops, whose works were divided by 0.78, the median ratio of the liquids' measured tensions to the calculated surface energies. On 46 pairs, changes were 0.73 J/m² off, against 0.84 for predicting none, but changes of substrate alone were no better than predicting none, and Fe, Co and Ni on silica came out about 1 J/m² too low. So the least change is supported only for a change of metal. A single contact angle, fitted to all pairs, does better, at 0.60. Pairs that reacted in the laboratory were left out, though some are allowed here, such as Ti on MgO. The angle was not scored, and the height and the barrier are unchecked. Three pairs that were found later, on Y₂O₃ and BaTiO₃, were missed by 0.4 to 0.6 J/m², and leave those figures nearly as they are. Only 16 of the listed crystals were compared, so the rest are unchecked, as are films of Sb, Bi and compounds.", "properties": {"work of adhesion": {"bar": "missed, with an error in a change of 0.73 J/m² where at most 0.45 was allowed, and 73% of signs right where 80% were needed", "least_change_taken_as_resolved": "0.8 J/m²"}}, "failed": {"a work of adhesion's change between two substrates": "an error in a change of 0.68 J/m², against a bar of 0.45 and 0.60 for predicting no change"}}, "work_of_adhesion_J_per_m2": 0.82, "work_to_part_J_per_m2": 0.82, "work_to_part_before_sides_relax_J_per_m2": 1.34, "work_to_part_by_PET_MAD_J_per_m2": 0.42, "given_back_as_sides_relax_J_per_m2": {"film": 0.02, "ceramic": 0.51}, "contact_angle_degrees": 134, "metal_surface_energy_J_per_m2": 2.67, "ceramic_surface_energy_mean_of_both_faces_J_per_m2": 0.74, "first_layer_above_highest_ceramic_atom_angstrom": 2.08, "first_layer_to_nearest_ceramic_atom": {"Rh–F": {"least_angstrom": 2.14, "mean_angstrom": 2.93, "film_atoms": 10, "film_atoms_near_the_least": 3, "near_means_within_angstrom": 0.35}, "Rh–Zn": {"least_angstrom": 2.51, "mean_angstrom": 3.5, "film_atoms": 10, "film_atoms_near_the_least": 1, "near_means_within_angstrom": 0.35}}, "in_the_top_angstrom_of_a_cell_of_the_bare_face": "1 F", "area_angstrom2": 62.0, "film_principal_strains": [0.0348, -0.0365], "angle_as_laid_between_film_shortest_in_plane_bond_and_face_shortest_repeat_degrees": 14.9, "k_mesh": [4, 3, 1], "electron_barrier_with_HSE06_edges_eV": 1.94, "ceramic_HSE06_gap_on_its_mesh_eV": 6.19, "barrier_range_over_the_middle_atoms_eV": 1.83, "barrier_definition": "The bulk's HSE06 conduction edge, lined up on the electrostatic potential at the slab's middle atoms, less the slab's r²SCAN+rVV10 Fermi level. The range is the span of those atoms' line-ups. That span is between single sites of a thin, relaxed slab, and isn't the mean's error. In 173 test designs the innermost atoms alone moved the mean by at most about 0.25 eV.", "bulk_HSE06_and_r2SCAN_edges_seconds_on_16_CPUs": 20, "crystals": ["ZnF₂ is indexed in P42/mnm, with a = 4.683 Å, c = 3.118 Å, as DFT relaxed it. It started from the Crystallography Open Database's entry 2103615, which PET-MAD relaxed first."], "structure_relaxed_by_PET_MAD": {"cell_angstrom": [[-6.623, 3.118, 0.0], [-6.623, -6.237, 0.0], [0.0, 0.0, 28.796]], "elements": ["F", "F", "F", "F", "F", "F", "F", "F", "F", "Zn", "Zn", "Zn", "Zn", "Zn", "Zn", "F", "F", "F", "F", "F", "F", "F", "F", "F", "F", "F", "F", "Zn", "Zn", "Zn", "Zn", "Zn", "Zn", "F", "F", "F", "F", "F", "F", "F", "F", "F", "F", "F", "F", "Zn", "Zn", "Zn", "Zn", "Zn", "Zn", "F", "F", "F", "Rh", "Rh", "Rh", "Rh", "Rh", "Rh", "Rh", "Rh", "Rh", "Rh", "Rh", "Rh", "Rh", "Rh", "Rh", "Rh", "Rh", "Rh", "Rh", "Rh", "Rh", "Rh", "Rh", "Rh", "Rh", "Rh", "Rh", "Rh", "Rh", "Rh", "Rh", "Rh", "Rh", "Rh", "Rh", "Rh", "Rh", "Rh", "Rh", "Rh"], "positions_angstrom": [[-9.934, -3.122, 5.5], [-3.312, -0.003, 5.5], [-9.934, -0.003, 5.5], [-5.395, -4.679, 6.632], [-5.395, 1.558, 6.632], [-5.395, -1.56, 6.632], [-7.851, -1.56, 6.632], [-7.851, -4.679, 6.632], [-7.851, 1.558, 6.632], [-6.623, -3.12, 6.827], [-6.623, 3.117, 6.827], [-6.623, -0.001, 6.827], [-9.934, -1.562, 6.641], [-3.312, 1.556, 6.641], [-3.312, -1.562, 6.641], [-9.934, -3.12, 8.071], [-3.311, -0.001, 8.071], [-9.934, -0.001, 8.071], [-6.623, -3.119, 8.789], [-0.0, -0.0, 8.789], [-6.623, -0.0, 8.789], [-8.628, -1.559, 10.085], [-8.628, -4.678, 10.085], [-2.005, -1.559, 10.085], [-11.24, -1.559, 10.085], [-4.617, 1.559, 10.085], [-4.617, -1.559, 10.085], [-9.934, -3.118, 10.085], [-3.311, 0.0, 10.085], [-3.311, -3.118, 10.085], [-6.623, -1.559, 10.085], [-6.623, -4.678, 10.085], [-6.623, 1.559, 10.085], [-6.624, -3.119, 11.48], [-6.61, 3.116, 11.464], [-6.619, 0.006, 11.464], [-9.942, -3.092, 12.114], [-3.303, 0.01, 12.098], [-3.298, -3.132, 12.107], [-5.328, -4.682, 13.587], [-5.333, 1.57, 13.578], [-5.355, -1.542, 13.531], [-7.886, -1.539, 13.583], [-7.862, -4.685, 13.538], [-7.882, 1.565, 13.556], [-6.609, -3.112, 13.491], [0.023, 0.001, 13.462], [-6.613, 0.014, 13.462], [-9.918, -1.546, 13.433], [-3.284, 1.572, 13.366], [-3.309, -1.547, 13.354], [-9.808, -3.153, 14.653], [-3.302, 0.012, 14.62], [-3.367, -3.05, 14.642], [-12.589, -6.828, 16.764], [-15.174, -7.459, 16.833], [-15.874, -9.942, 16.793], [-17.213, -5.608, 16.784], [-17.912, -8.081, 16.836], [-11.941, -4.329, 16.787], [-19.854, -6.208, 16.749], [-20.493, -8.702, 16.761], [-14.518, -4.966, 16.789], [-16.535, -3.094, 16.786], [-11.409, -5.803, 18.94], [-14.054, -6.423, 18.955], [-14.72, -8.916, 18.954], [-16.055, -4.542, 18.942], [-16.708, -7.049, 18.963], [-17.387, -9.541, 18.961], [-18.669, -5.184, 18.921], [-19.37, -7.668, 18.954], [-13.41, -3.925, 18.946], [-22.03, -8.276, 18.917], [-10.272, -4.767, 21.109], [-12.921, -5.39, 21.109], [-13.583, -7.885, 21.109], [-14.908, -3.519, 21.109], [-15.57, -6.014, 21.109], [-16.232, -8.509, 21.109], [-17.557, -4.143, 21.109], [-18.219, -6.638, 21.109], [-18.881, -9.132, 21.109], [-20.868, -7.262, 21.109], [-12.479, -6.846, 23.296], [-15.128, -7.469, 23.296], [-15.791, -9.964, 23.296], [-17.115, -5.598, 23.296], [-17.777, -8.093, 23.296], [-11.817, -4.351, 23.296], [-19.764, -6.222, 23.296], [-20.426, -8.717, 23.296], [-14.466, -4.975, 23.296], [-16.453, -3.104, 23.296]]}, "structure_relaxed_by_DFT": {"cell_angstrom": [[-6.623, 3.118, 0.0], [-6.623, -6.237, 0.0], [0.0, 0.0, 28.796]], "elements": ["F", "F", "F", "F", "F", "F", "F", "F", "F", "Zn", "Zn", "Zn", "Zn", "Zn", "Zn", "F", "F", "F", "F", "F", "F", "F", "F", "F", "F", "F", "F", "Zn", "Zn", "Zn", "Zn", "Zn", "Zn", "F", "F", "F", "F", "F", "F", "F", "F", "F", "F", "F", "F", "Zn", "Zn", "Zn", "Zn", "Zn", "Zn", "F", "F", "F", "Rh", "Rh", "Rh", "Rh", "Rh", "Rh", "Rh", "Rh", "Rh", "Rh", "Rh", "Rh", "Rh", "Rh", "Rh", "Rh", "Rh", "Rh", "Rh", "Rh", "Rh", "Rh", "Rh", "Rh", "Rh", "Rh", "Rh", "Rh", "Rh", "Rh", "Rh", "Rh", "Rh", "Rh", "Rh", "Rh", "Rh", "Rh", "Rh", "Rh"], "positions_angstrom": [[-9.934, -3.122, 5.5], [-3.312, -0.003, 5.5], [-9.934, -0.003, 5.5], [-5.395, -4.679, 6.632], [-5.395, 1.558, 6.632], [-5.395, -1.56, 6.632], [-7.851, -1.56, 6.632], [-7.851, -4.679, 6.632], [-7.851, 1.558, 6.632], [-6.623, -3.12, 6.827], [-6.623, 3.117, 6.827], [-6.623, -0.001, 6.827], [-9.934, -1.562, 6.641], [-3.312, 1.556, 6.641], [-3.312, -1.562, 6.641], [-9.934, -3.12, 8.071], [-3.311, -0.001, 8.071], [-9.934, -0.001, 8.071], [-6.623, -3.119, 8.789], [-0.0, -0.0, 8.789], [-6.623, -0.0, 8.789], [-8.628, -1.559, 10.085], [-8.628, -4.678, 10.085], [-2.005, -1.559, 10.085], [-11.24, -1.559, 10.085], [-4.617, 1.559, 10.085], [-4.617, -1.559, 10.085], [-9.934, -3.118, 10.085], [-3.311, 0.0, 10.085], [-3.311, -3.118, 10.085], [-6.623, -1.559, 10.085], [-6.623, -4.678, 10.085], [-6.623, 1.559, 10.085], [-6.625, -3.119, 11.337], [-6.623, 3.089, 11.425], [-6.628, 0.028, 11.425], [-10.004, -3.111, 12.083], [-3.321, -0.001, 12.067], [-3.258, -3.137, 12.081], [-5.334, -4.702, 13.567], [-5.358, 1.555, 13.539], [-5.39, -1.574, 13.476], [-7.936, -1.544, 13.568], [-7.884, -4.672, 13.478], [-7.914, 1.556, 13.529], [-6.634, -3.12, 14.18], [-0.006, 0.018, 13.411], [-6.646, -0.024, 13.407], [-9.947, -1.565, 13.389], [-3.289, 1.56, 13.33], [-3.362, -1.57, 13.319], [-9.851, -3.178, 14.63], [-3.335, -0.012, 14.574], [-3.42, -3.066, 14.62], [-12.62, -6.914, 16.691], [-15.209, -7.537, 16.742], [-15.915, -10.014, 16.714], [-17.242, -5.69, 16.706], [-17.948, -8.168, 16.743], [-11.967, -4.423, 16.713], [-19.892, -6.288, 16.692], [-20.533, -8.785, 16.694], [-14.562, -5.044, 16.713], [-16.57, -3.172, 16.709], [-11.45, -5.886, 18.855], [-14.096, -6.507, 18.886], [-14.762, -9.003, 18.881], [-16.094, -4.632, 18.856], [-16.741, -7.137, 18.881], [-17.418, -9.623, 18.876], [-18.706, -5.266, 18.846], [-19.398, -7.748, 18.88], [-13.444, -4.003, 18.873], [-22.063, -8.364, 18.841], [-10.304, -4.852, 21.019], [-12.953, -5.476, 21.019], [-13.615, -7.97, 21.019], [-14.94, -3.605, 21.019], [-15.602, -6.099, 21.019], [-16.264, -8.594, 21.019], [-17.589, -4.228, 21.019], [-18.251, -6.723, 21.019], [-18.914, -9.218, 21.019], [-20.9, -7.347, 21.019], [-12.512, -6.931, 23.206], [-15.161, -7.555, 23.206], [-15.823, -10.049, 23.206], [-17.148, -5.684, 23.206], [-17.81, -8.178, 23.206], [-11.849, -4.436, 23.206], [-19.796, -6.307, 23.206], [-20.459, -8.802, 23.206], [-14.498, -5.06, 23.206], [-16.485, -3.189, 23.206]]}, "run_times": ["search of a film's placings with PET-MAD (94 atoms): 73 s on 16 vCPUs (AMD EPYC).", "r²SCAN+rVV10 relaxation of a slab, 5 runs (40 to 94 atoms): 26 to 639 s each on 16 vCPUs (AMD EPYC).", "r²SCAN+rVV10 levels of a slab (94 atoms): 87 s on 16 vCPUs (AMD EPYC)."]}